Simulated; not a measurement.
{"formula": "SrLa2Se4", "space_group": "Fd-3m", "property": "relaxed structure and formation energy", "method": {"name": "r²SCAN+rVV10", "program": "dft"}, "notes": ["A learned potential took the relaxation's first steps, and DFT finished it. No distortion of lower symmetry was looked for, except any that an order of spins or orbitals brings, so the crystal may be unstable against one.", "The hull is built from a list of measured and predicted phases of these elements, in the same method. Most of those were relaxed by a learned potential and then loosely by DFT, which in a few left the potential's cell as it was.", "The formation energy is relative to fcc Sr (ferromagnetic in r²SCAN+rVV10, unlike the real metal; the moments lower that metal by about 8 meV per Sr atom), double hcp La and trigonal Se.", "The gap in r²SCAN+rVV10 is typically 20 to 30% too narrow, by our tests."], "values": {"formation_energy_eV_per_atom": -2.229, "energy_above_hull_meV_per_atom": 153, "cohesive_energy_eV_per_atom": 5.26, "band_gap_eV": 2.64, "gap_is_direct": false, "least_direct_gap_eV": 2.73, "density_g_per_cm3": 4.53, "volume_Å3_per_atom": 35.67, "magnetic_order": "none", "dimensions_of_bonding": 3, "is_polar": false, "nearest_neighbours_Å": {"Sr–Se": 2.98, "La–Se": 3.01}, "neighbours": {"Sr": "4 Se at 2.98 Å [SrSe₄ tetrahedron]", "La": "6 Se at 3.01 Å [LaSe₆ octahedron, angles 84 to 96°]", "Se": "1 Sr at 2.98 Å and 3 La at 3.01 Å"}, "lowest_mixture_of_other_formulas": [{"formula": "La2Se3", "space_group": "Pnma", "share_of_atoms": 0.714, "formation_energy_eV_per_atom": -2.356, "structure_is_by_analogy": true}, {"formula": "SrSe", "space_group": "Fm-3m", "share_of_atoms": 0.286, "formation_energy_eV_per_atom": -2.388, "structure_is_from": "the Materials Project"}], "energy_above_that_mixture_meV_per_atom": 136}, "structure": {"origin_choice": 2, "cell": {"a": 12.594}, "sites": [["Sr", "8a", 0.125, 0.125, 0.125], ["La", "16d", 0.5, 0.5, 0.5], ["Se", "32e", 0.2615, 0.2615, 0.2615]], "relaxed_in": "r²SCAN+rVV10", "before_relaxation": {"source": "a guess, made by putting other elements into a known structure and scaling its cell", "space_group": "Fd-3m", "origin_choice": 2, "cell": {"a": 12.912}, "sites": [["Sr", "8a", 0.125, 0.125, 0.125], ["La", "16d", 0.5, 0.5, 0.5], ["Se", "32e", 0.2645, 0.2645, 0.2645]]}}, "notes_on_the_results": {"notes": ["Through its 4 Se, Sr shares corners with 12 La. Through its 6 Se, La shares edges with 6 La, and corners with 6 Sr.", "The crystal lies 153 meV per atom above another structure of this formula, one from the Materials Project in space group I-42d. That structure has a formation energy of −2.382 eV per atom and 27.1 Å³ per atom, and is listed with 14 atoms in its primitive cell. On its own mesh of k-points, that structure's gap is 2.2 eV in r²SCAN+rVV10.", "No moments survive from a start with parallel spins.", "The band gap is indirect, from X to Γ. The least direct gap lies at Γ."], "on_the_method": {"known_error": "On compounds with a large volume per atom in our tests, it missed measured formation enthalpies by 0.06 eV per atom and volumes by 1.7% on average. Its competing phases and elements may have used any of our builds. Put on one zero, their energies agreed within 0.13 meV per atom in nine of ten, but about one magnetic run in fifty ended in another state."}}, "run_times": {"relaxation_and_ground_state": ["The learned potential PET-MAD, first guess at the structure, which DFT may not use (14 atoms): 14 s on 4 vCPUs (Intel Xeon).", "r²SCAN+rVV10 single point (14 atoms, 3×3×3 k-mesh, spin-polarised): 14 s on 4 vCPUs (AMD EPYC).", "r²SCAN+rVV10 relaxation (14 atoms, 3×3×3 k-mesh, 4 steps): 23 s on 4 vCPUs (AMD EPYC).", "r²SCAN+rVV10 relaxation (14 atoms, 5×5×5 k-mesh, 2 steps): 8 s on 16 vCPUs (AMD EPYC).", "r²SCAN+rVV10 single point with band energies (14 atoms, 3×3×3 k-mesh, bands at 22 k-points): 7 s on 16 vCPUs (AMD EPYC).", "r²SCAN+rVV10 single point with band energies (14 atoms, 3×3×3 k-mesh, bands at 10 k-points): 21 s on 4 vCPUs (AMD EPYC).", "Together these used 8.8 vCPU-minutes."]}}